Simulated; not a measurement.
{"formula": "Dy2O3", "space_group": "Ia-3", "property": "quasiparticle band gap", "method": {"name": "G₀W₀ from r²SCAN, without phonons or spin–orbit coupling", "program": "our DFT code", "known_error": "In our tests on five crystals with 4f electrons in the core, to which it gave 4 to 7 eV, G₀W₀ from r²SCAN lay 0.4 to 2.2 eV above the measured gap, mostly an edge of absorption, which real 4f levels can lower."}, "notes": ["The 4f electrons of Dy are held in the core, so this is the gap between the other bands, and any 4f level inside it is missed. There is no harder PAW file with that core, so every run has the usual one for Dy.", "Excitons absorb light below this gap: by some tens of meV in a covalent semiconductor, by up to several tenths of an eV in an oxide, and by 1 to 4 eV where molecular ions or separate groups, such as NO₂⁻ or VO₄³⁻, hold them.", "Our DFT code gives the quasiparticle levels, and our own scripts extrapolate them in plane waves and k-points and interpolate them onto a denser mesh of k-points.", "Coordinates of k are in the reciprocal axes of the conventional cell.", "The remaining notes are on the crystal's structure and ground state.", "Dy is calculated as trivalent, with its 4f electrons held in the core, so their moment and levels are left out. Its PAW file is pslibrary's, regenerated with an added f projector that was set by agreement with VASP."], "caution": "Some of these results are doubtful; see the notes after them.", "values": {"band_gap_eV": 6.06, "gap_type": "indirect, but nearly direct", "valence_top_at": "near k = (0.5, 0, 0)", "conduction_bottom_at": "Γ", "least_direct_gap_eV": 6.09, "least_direct_gap_at": "Γ", "numerical_error_eV": 0.09, "quasiparticle_weight_at_valence_top": 0.77, "quasiparticle_weight_at_conduction_bottom": 0.85, "gap_between_the_same_states_in_r²SCAN_eV": 4.5, "gap_between_the_same_states_with_bare_exchange_eV": 13.5}, "measured": ["The measured band gap is 4.9 eV, at an unstated temperature, by optical measurements, taken here to be of the form with space group Ia-3 (quoted by Gillen et al., arXiv:1208.0503, 2012). The calculation holds the 4f electrons of Dy in the core, and so leaves out their levels, which may set a measured gap.", "A measured gap includes the effects of vibrations and of spin–orbit coupling, which usually narrow it, and an optical one is lower again by the exciton's binding. Where the gap is indirect, a value that isn't said to be direct or indirect may be the lowest direct gap.", "Measured: band gap 4.9 eV.", "Measured: band gap 4.8 eV.", "Measured: band gap 5.0 eV."], "structure": {"cell": {"a": 10.598}, "sites": [["Dy", "8a", 0, 0, 0], ["Dy", "24d", 0.2825, 0, 0.25], ["O", "48e", 0.0986, 0.141, 0.6295]], "relaxed_in": "r²SCAN", "starting_structure": "a calculated one from the Materials Project"}, "ground_state": {"method": "r²SCAN", "program": "our DFT code", "energy_above_hull_meV_per_atom": 0, "band_gap_eV": 4.5, "magnetic_order_without_4f_moments": "none"}, "notes_on_the_results": {"notes": ["At their nearest, the two edges' k-points lie 0.30 Å⁻¹ apart.", "Other k-points, in another valley or along a flat band, lie so near an edge in energy that whether the gap is direct is too close to tell. Taken at face value, the valence band is 0.03 eV lower at Γ than at a point near k = (0.5, 0, 0).", "On 8 k-points, with the screening and the empty bands cut off at 100 eV, G₀W₀'s gap is an unconverged 5.49 eV. Extrapolating the mesh, from 2 and 8 points, changes that by +0.01 eV. Extrapolating the basis, by runs with harder PAW files and cutoffs of up to 260 eV on a coarser mesh, and by a remainder that is fitted to higher cutoffs in small cells, changes it by +0.57 eV. The numerical error is about ±0.09 eV, mostly from the basis.", "The remaining notes are on the crystal's structure and ground state.", "Only estimates put some other structures of this formula higher, so one may still be lower. They rest partly on a stored DFT result in VASP's r²SCAN+rVV10, shifted by a fit to the scale of our DFT code's r²SCAN, and partly on a structure that a learned potential relaxed, and DFT didn't."]}, "run_times": {"this_property": ["Our DFT code, G₀W₀@r²SCAN quasiparticle energies with their ground state, 3 runs (40 atoms): from 32 s (1 k-point, 1,511 bands, 100 eV screening cutoff) to 70 s (2 k-points, 1,511 bands, 100 eV screening cutoff) on 4 vCPUs (AMD EPYC), summing to 2.8 min.", "Our DFT code, G₀W₀@r²SCAN quasiparticle energies with their ground state, 2 runs (40 atoms): 51 s (1 k-point, 3,024 bands, 165 eV screening cutoff) and 54 s (2×2×2 k-mesh, 1,511 bands, 100 eV screening cutoff) on 16 vCPUs (AMD EPYC).", "Our DFT code, G₀W₀@r²SCAN quasiparticle energies with their ground state (40 atoms, 1 k-point, 5,826 bands, 260 eV screening cutoff): 2.6 min on 60 vCPUs (Intel Xeon).", "Together these used 3.3 vCPU-hours."]}}